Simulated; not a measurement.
{"formula": "BaNi2(PO4)2", "space_group": "R-3", "property": "vacancy", "of": {"defect": "Ni vacancy", "charge": 0}, "method": {"name": "r²SCAN+U (U = 2.4 eV on Ni) supercell, relaxed in a fixed cell", "program": "dft", "known_error": ""}, "notes": ["It is in an antiferromagnetic supercell of 91 atoms that repeats every 10.7 Å.", "With a U, the energy of elemental Ni has a shift that is fitted to measured formation enthalpies.", "In the compound the chemical potential of Ni is at most its element's, and wherever it is lower, the vacancy costs less by as much.", "Only the neutral defect was calculated, though in a crystal with a gap a charged one may cost less.", "The remaining notes are on the crystal's structure and ground state.", "In our tests on oxides of divalent Mn or Ni, the gap in r²SCAN with a U was mostly too narrow, by up to 1.8 eV.", "r²SCAN+U can choose the wrong magnetic order, or give one to a crystal that really has none."], "caution": "Some of these results are doubtful; see the notes after them.", "values": {"formation_energy_with_its_atom_put_in_its_element_eV": 5.12, "element_as": "Ni's fitted energy", "change_of_net_moment_muB": 0.0}, "structure": {"cell": {"a": 4.809, "c": 23.379}, "sites": [["Ba", "3a", 0, 0, 0], ["Ni", "6c", 0, 0, 0.1688], ["P", "6c", 0, 0, 0.4268], ["O", "6c", 0, 0, 0.362], ["O", "18f", 0.0088, 0.3111, 0.5517]], "relaxed_in": "r²SCAN+U (U = 2.4 eV on Ni)", "starting_structure": "a measured one from the Crystallography Open Database"}, "ground_state": {"method": "r²SCAN+U", "program": "dft", "energy_above_hull_meV_per_atom": 0, "magnetic_order": "antiferromagnetic"}, "notes_on_the_results": {"notes": ["Relaxing moves the nearest atoms: 6 O by 0.11 Å outwards.", "The crystal's gap in r²SCAN+U is 4.33 eV, and the vacancy leaves 6.0 empty states in it, about 4.0 eV above the valence band, and 2.0 empty states about 0.2 eV above the valence band.", "If Ni's charge in the crystal is +2, as was assumed, its vacancy leaves two holes. A U can hold them on single atoms, so relaxations were started with them on chosen atoms, and with none chosen. In the lowest, no single atom with a U takes up much of them. Every start ended in that state. No start put a lone hole on a single anion. Other placements may be lower.", "A learned potential (PET-OMat) gave DFT its first guess. It also pushed the atoms around this vacancy to look for other minima, and the lowest that it reached in that way led DFT to a higher form. Two further starting structures for DFT had a new bond between two of the vacancy's anions. Those gave no clearly lower form. Also relaxed: the same site from a pushed guess, 0.21 eV higher (its largest move is Ni's 1.39 Å and its shortest new contact is Ni–O at 2.01 Å)."]}, "run_times": {"this_property": ["The learned potential PET-OMat, relaxations of a supercell with a vacancy (90 atoms, 1 defect position): 1.8 min on 16 vCPUs (Intel Xeon).", "r²SCAN+U relaxation in a fixed cell, 13 runs (9 k-points, spin-polarised): from 74 s (91 atoms, 5 steps) to 14 min (90 atoms, 17 steps) on 16 vCPUs, summing to 67 min.", "r²SCAN+U single point, 2 runs (13 atoms, spin-polarised): 9 s (63 k-points) and 38 s (189 k-points) on 4 vCPUs.", "r²SCAN+U single point (90 atoms, 3×3×3 k-mesh, spin-polarised): 3.2 min on 16 vCPUs (Intel Xeon).", "Together these used 19 vCPU-hours.", "Its runs, timed or not, include those on the perfect crystal, but not any shared ones behind its element's energy."]}}